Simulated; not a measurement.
{"formula": "OsSi2", "space_group": "C2/m", "property": "Seebeck coefficient against doping and temperature", "of": {"carriers": "electrons"}, "method": {"name": "Boltzmann equation at a constant relaxation time, on HSE06's bands with spin–orbit coupling, as our own script fitted them to its levels and r²SCAN's", "program": "The DFT code and BoltzTraP2 26.3.1", "known_error": "In our tests on five undoped semimetals at 300 K, it had the wrong sign in two, and missed the measured coefficients by 8 to 79 μV/K, while it gave another, Fe₂VAl, a false gap of about 1 eV. In later tests with the DFT code on ScAs and WSi₂, whose bands overlap by over 1 eV, it had the right signs, and missed their small coefficients by up to 7 μV/K. Our only test on a doped crystal whose bands overlap by over 0.1 eV in r²SCAN was Cu₃SbSe₄, which is really a semiconductor, and there it missed measured coefficients by up to 370 μV/K."}, "notes": ["BoltzTraP2 interpolated the bands from 667 k-points that symmetry leaves distinct, and misses further points near the edges by about 1 meV.", "In an intermetallic compound of a transition metal, HSE06 can make the gap far too wide.", "Each mass is that of one parabolic band with as many electrons and the same conductivity or Seebeck coefficient. Those are of the electrons alone, and count the undoped crystal's own among them.", "The values without an axis are for grains of all orientations side by side. In so low a symmetry the axes are the conductivity's principal ones, which are found anew at each doping and temperature.", "While one sign of carrier conducts, the coefficient depends on how the relaxation time changes with energy, and not on its length. The second set of values has scattering in proportion to the density of states, which in doped crystals missed measurements by more, nearly always falling short, and sometimes had the wrong sign.", "The highest power factor is sought among the dopings of 10¹⁷ to 10²¹ per cm³ that give the coefficient the carriers' own sign, and leave the Fermi level within 0.5 eV of the gap.", "Doping only moves the Fermi level in the static crystal's bands, which is crude at 10²¹ per cm³. Phonon drag and polarons are left out, and whether the crystal can be so doped or so heated isn't calculated.", "The remaining notes are on the crystal's structure and ground state.", "A real form can lie above another if it is made at high pressure or temperature. DFT can also misrank two forms, as r²SCAN puts rutile above anatase, and hcp Co above bcc."], "caution": "Some of these results are doubtful; see the notes after them.", "structure": {"cell": {"a": 8.643, "b": 2.997, "c": 7.485, "beta": 118.93}, "sites": [["Os", "4i", 0.1552, 0, 0.2022], ["Si", "4i", 0.1421, 0, 0.5282], ["Si", "4i", 0.394, 0, 0.101]], "relaxed_in": "r²SCAN", "starting_structure": "a calculated one from the Materials Project"}, "values": {"net_doping_per_cm3": [1e+18, 1e+19, 1e+20, 1e+21], "seebeck_coefficient_microvolt_per_K": {"300 K": [-304, -308, -131, -32], "600 K": [64, -52, -193, -63], "900 K": [58, 32, -142, -91]}, "seebeck_coefficient_with_scattering_by_density_of_states_microvolt_per_K": {"300 K": [-376, -271, -101, -15], "600 K": [-70, -148, -159, -31], "900 K": [-24, -44, -140, -47]}, "seebeck_coefficient_by_axis_microvolt_per_K": {"best conducting": {"300 K": [-146, -308, -129, -33], "600 K": [213, 107, -199, -66], "900 K": [184, 164, -51, -96]}, "second": {"300 K": [-426, -303, -128, -30], "600 K": [-146, -216, -177, -60], "900 K": [-116, -136, -205, -87]}, "third": {"300 K": [-426, -319, -137, -32], "600 K": [-164, -230, -206, -61], "900 K": [-137, -155, -210, -87]}}, "conductivity_over_relaxation_time_1e18_per_ohm_m_s": {"300 K": [0.059, 0.44, 4.4, 41], "600 K": [1.2, 1.2, 4.5, 40], "900 K": [4.2, 4.2, 5.7, 39]}, "conductivity_over_relaxation_time_by_axis_1e18_per_ohm_m_s": {"best conducting": {"300 K": [0.078, 0.54, 5.4, 51], "600 K": [2.1, 1.9, 5.4, 50], "900 K": [7.6, 7.2, 7.1, 50]}, "second": {"300 K": [0.067, 0.49, 4.8, 42], "600 K": [0.93, 1.1, 4.9, 41], "900 K": [3.3, 3.5, 6.4, 40]}, "third": {"300 K": [0.034, 0.27, 2.9, 30], "600 K": [0.5, 0.62, 3.1, 30], "900 K": [1.8, 1.9, 3.6, 28]}}, "undoped_seebeck_coefficient_microvolt_per_K": {"300 K": 118, "600 K": 77, "900 K": 61}, "undoped_seebeck_coefficient_with_scattering_by_density_of_states_microvolt_per_K": {"300 K": -139, "600 K": -59, "900 K": -21}, "undoped_seebeck_coefficient_by_axis_microvolt_per_K": {"best conducting": {"300 K": 328, "600 K": 223, "900 K": 186}, "second": {"300 K": -222, "600 K": -136, "900 K": -114}, "third": {"300 K": -190, "600 K": -153, "900 K": -135}}, "undoped_conductivity_over_relaxation_time_1e18_per_ohm_m_s": {"300 K": 0.044, "600 K": 1.2, "900 K": 4.3}, "undoped_conductivity_over_relaxation_time_by_axis_1e18_per_ohm_m_s": {"best conducting": {"300 K": 0.081, "600 K": 2.1, "900 K": 7.6}, "second": {"300 K": 0.034, "600 K": 0.91, "900 K": 3.3}, "third": {"300 K": 0.018, "600 K": 0.5, "900 K": 1.8}}, "undoped_carriers_of_each_sign_per_cm3": {"300 K": 4.3e+17, "600 K": 1.2e+19, "900 K": 4.4e+19}, "fermi_level_above_the_conduction_band_bottom_eV": {"300 K": [-0.08, -0.03, 0.06, 0.33], "600 K": [-0.1, -0.08, 0.03, 0.32], "900 K": [-0.09, -0.08, 0.0, 0.3]}, "conductivity_mass_in_electron_masses": {"300 K": [0.65, 0.65, 0.64, 0.69], "600 K": [0.65, 0.65, 0.65, 0.7], "900 K": [0.66, 0.66, 0.66, 0.72]}, "seebeck_mass_in_electron_masses": {"300 K": [1.1, 1.1, 1.1, 1.1], "600 K": [1.1, 1.1, 1.1, 1.1], "900 K": [1.1, 1.1, 1.1, 1.1]}, "highest_power_factor_over_relaxation_time_1e10_W_per_m_K2_s": {"300 K": 7.5, "600 K": 20, "900 K": 34}, "doping_at_that_power_factor_per_cm3": {"300 K": 1e+20, "600 K": 3e+20, "900 K": 6e+20}, "seebeck_coefficient_at_that_power_factor_microvolt_per_K": {"300 K": -133, "600 K": -130, "900 K": -120}, "gap_of_these_bands_eV": 0.24}, "ground_state": {"method": "r²SCAN", "program": "dft", "energy_above_hull_meV_per_atom": 72, "magnetic_order": "none"}, "notes_on_the_results": {"notes": ["The bands are r²SCAN's, corrected by a fit to HSE06's own levels at 78 k-points. Near the edges the fit misses a point that is left out of it by about 2 meV, on average.", "The bands have a gap of 0.24 eV, against an overlap of 0.11 eV in r²SCAN with spin–orbit coupling.", "Within 0.3 eV of their bottom, the conduction bands have minima at a point near k = (0.99, 0.23, 0) (2 valleys). Here k is in the reciprocal axes of the conventional cell. Valleys with a barrier of under 15 meV between them count as one.", "If the real crystal has a gap, even HSE06 may leave it too narrow or closed, since the structure was relaxed without one, which can move the bonds that set it.", "The undoped crystal's own electrons and holes change the coefficient by 10 μV/K or more up to 10¹⁸ per cm³ at 300 K, up to 10²⁰ at 600 K and up to 10²⁰ at 900 K, and the second set's often at heavier doping and lower temperature too. Those values, of which some even have their sign reversed, hang on the gap, and on giving electrons and holes the same relaxation time.", "The undoped values hang on the gap, and the coefficient above all on the assumption that electrons and holes have the same relaxation time. At 300, 600 and 900 K the two sets disagree even in its sign, so the bands alone don't settle it.", "The remaining notes are on the crystal's structure and ground state.", "The crystal lies 72 meV per atom above another structure of this formula, one from the Materials Project in space group Cmce.", "The ground state's bands, in r²SCAN, touch or overlap only slightly, and that functional can close a real gap."]}, "run_times": {"this_property": ["r²SCAN+SOC single point with band energies, 7 runs (6 atoms, 675 k-points): from 8 s (bands at 144 k-points) to 40 s (bands at 134 k-points) on 16 vCPUs, summing to 2.1 min.", "Gaussian-process model of a hybrid's correction to the bands, 3 runs: 1 to 2 s each on 4 vCPUs (Intel Xeon), summing to 4 s.", "HSE06+SOC single point with band energies, 2 runs (6 atoms, 108 k-points, light settings): 51 s (bands at 19 k-points) and 2.0 min (bands at 24 k-points) on 16 vCPUs (Intel Xeon).", "BoltzTraP2, band interpolation and Boltzmann transport (6 atoms, 3 bands, 667 irreducible k-points): 11 s on 4 vCPUs (Intel Xeon).", "BoltzTraP2, band interpolation and search for valleys (6 atoms, 3 bands, 667 irreducible k-points): 13 s on 4 vCPUs (Intel Xeon).", "Together these used 81 vCPU-minutes."]}}